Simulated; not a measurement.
{"formula": "Sc3RuAl3Si2", "space_group": "P-62m", "property": "orbital make-up of the electronic states", "method": {"name": "r²SCAN, with Löwdin's projections of the states", "program": "our DFT code", "known_error": "In our tests on 61 crystals, our DFT code and VASP agreed within 0.05 eV on a centre and 1 point on a share nine times in ten, but another choice of orbitals often changes a share by 10 to 60% of itself, and typically moves a centre by 0.1 eV, or by 0.3 for an early metal's d and 0.7 for a metal's p."}, "notes": ["Our DFT code projects the states on free atoms' orbitals, made orthogonal by Löwdin's method, and our own script averages over energy, so counts and shares are approximate.", "A shell's centre is the mean energy of the middle 80% of its filled states, over all its element's atoms, and its marks are the means around their 10% and 90% points. Its count includes its share of the bonds, so a formally empty shell has one too.", "Energies are from the Fermi level, and states are counted down to −12 eV, or −17 for Sc 3d, Al 3p and Si 3p. A shell may have gaps between its marks, so its centre is a mean and needn't be a level. Weight in a distant band can pull a mark far out, and the centre too.", "Densities of states are of both spins, and are converged to about 5%, except beside narrow peaks and in dips. Those at the Fermi level are averaged over about 0.1 eV, so beside a steep edge they take in its tail.", "The rest of the states lies in shells that aren't named, such as most elements' outer s, or in no orbital, as between the atoms. Most metals' empty p shells aren't projected on, so their neighbours' counts and shares take in part of that weight.", "The d shell of Sc is wide enough to take in part of the neighbours' states, so its weight in the filled states and at the Fermi level can be too high."], "structure": {"cell": {"a": 6.589, "c": 4.081}, "sites": [["Sc", "3f", 0.4233, 0, 0], ["Ru", "1a", 0, 0, 0], ["Al", "3g", 0.7629, 0, 0.5], ["Si", "2d", "1/3", "2/3", 0.5]], "relaxed_in": "r²SCAN", "starting_structure": "a calculated one from the Alexandria database"}, "values": {"filled_shells": {"Sc 3d": {"electrons_per_atom": 1.9, "centre_eV": -2.12, "lower_mark_eV": -5.8, "upper_mark_eV": -0.5}, "Ru 4d": {"electrons_per_atom": 7.6, "centre_eV": -2.14, "lower_mark_eV": -4.0, "upper_mark_eV": -0.9}, "Al 3p": {"electrons_per_atom": 2.3, "centre_eV": -3.55, "lower_mark_eV": -8.2, "upper_mark_eV": -0.7}, "Si 3p": {"electrons_per_atom": 3.2, "centre_eV": -3.1, "lower_mark_eV": -6.0, "upper_mark_eV": -1.2}}, "states_at_the_fermi_level_per_eV_per_atom": 0.22, "mean_states_per_eV_per_atom_in_ranges_from_the_fermi_level": {"−1.5 to 0 eV": 0.5, "−0.3 to 0 eV": 0.25, "0 to 0.3 eV": 0.2, "0 to 1.5 eV": 0.49}, "shares_at_the_fermi_level_percent": {"Sc 3d": 52, "Al 3p": 16, "Ru 4d": 12, "Si 3p": 9, "the rest": 11}, "states_at_the_fermi_level_per_eV_per_atom_of_its_element": {"Sc 3d": 0.35, "Ru 4d": 0.23, "Al 3p": 0.11, "Si 3p": 0.088}}, "ground_state": {"method": "r²SCAN", "program": "our DFT code", "energy_above_hull_meV_per_atom": 0, "magnetic_order": "none"}, "notes_on_the_results": {"notes": ["Within 1.5 eV of the Fermi level the density of states, per eV and atom and averaged over about 0.1 eV, is highest (0.83) at the upper end of that range. Within 1.5 eV of the Fermi level it is lowest (0.20) at +0.15 eV."]}, "run_times": {"this_property": ["Our DFT code, r²SCAN single point with density of states (9 atoms, 324 k-points, 2,304-point k-mesh for the density of states): 19 s on 16 vCPUs (AMD EPYC)."]}}